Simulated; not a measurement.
{"step": "Sc(acac)2* → Sc(CH3C(O)CHC(CH2)O)(acac)* + H*", "abbreviations": {"acac": "acetylacetonate, C5H7O2"}, "face": "Al₃Sc(111)", "about": "Part of a network of reactions for the thermal atomic layer deposition of Al3Sc on itself. The slab was cut from the crystal at rev-vdW-DF2's lattice (a = 4.094 Å), and is 7.3 Å thick, with its lowest 50% of atoms held and Al and Sc outermost. In rev-vdW-DF2 it had the lowest surface energy of 9 endings of 5 low-index faces that aren't polar, each in its smallest cell, at chemical potentials midway between those of the film's equilibria with its two neighbouring solids. In rev-vdW-DF2's tests of this slab with Cl, CO and an adatom, a finer k-mesh than the energies' moved an energy of adsorption by up to 0.03 eV (2.3%), a wider cell (where the site was the same) by 0.04 eV (2.8%), and more held layers by 0.11 eV (7.6%), where the percentages are of those energies' mean size.", "method": "Plane-wave PAW DFT in our DFT code. rev-vdW-DF2 made the structures and vibrations, from starts that learned potentials proposed, and r²SCAN+rVV10, optB88-vdW and RPBE are single points on those structures. optB88-vdW is close kin to rev-vdW-DF2, so their agreement shows little, and RPBE has no dispersion, so it binds large fragments too weakly. A star marks what is adsorbed. Each fragment is alone in its cell on a clean face, where a film that grows is crowded and rough. Energies are electronic, with no zero-point energy unless they say so. The slab is Al84Sc28, with its lowest 56 atoms held, in a cell of 2.03 nm² by 27.5 Å, with a dipole correction. Its k-mesh is 2×2 shifted for structures and 2×2 shifted for energies, which are extrapolated from a Gaussian smearing of 0.2 eV. Each energy had a search for lower electronic states. rev-vdW-DF2's also tested for a magnet, and the other methods have spin only where it found one. Wavenumbers are with the slab held still, so by the reduced mass the stretch of a bond to one of its atoms is too low, by up to about half where that atom is much the lighter. Reactants and products are each at their lowest found, and apart, from runs that aren't among those timed here. Atoms count as bonded within 1.22 times the sum of their covalent radii plus 0.1 Å, and hollows of different stacking aren't told apart.", "search": "The learned potential PET-MAD began 18 scans and 40 guesses with the bonds half made, and refined the lowest, which it also tried at 24 other places. Another learned potential climbed from 32 copies of the lowest tops. DFT tried 2 of the lowest paths, and a lower one may exist. Moves between sites and conformers are taken to be faster than the step. One calculator jumped between all these structures, which is the likely cause of any warning on its trajectory's energy.", "known_errors": ["Against 15 barriers of small molecules on Ru, Rh, Ir and NiAl, derived from measurements (three are those of functionals that match molecular beams, one of them RPBE), the mean absolute error was 0.41 eV (46% of the mean size) in rev-vdW-DF2, 0.50 (55%) in r²SCAN+rVV10, 0.35 (39%) in optB88-vdW and 0.16 (18%) in RPBE. On average rev-vdW-DF2 put the 7 from the gas 0.56 eV (77%) too low, the 5 splittings on the surface 0.29 eV (31%) too low and the 3 recombinations 0.28 eV (22%) too high. In rev-vdW-DF2, 29 differences between them of over 0.2 eV (0.87 on average) were 58% off, and 86% had the right sign. So rev-vdW-DF2 missed our pass mark (0.2 eV and 25%, with differences under 50% off and 85% right in sign). RPBE met it. Trends between faces are barely tested. No measured case had a halogen, a precursor or a large ligand, or was on Mo or a silicide.", "In all 26 whole reactions that were checked against tabulated enthalpies (of metal halides, carbonyls and RuO₄), all four methods put the way from the gaseous precursor to the film too far uphill, by a mean 1.6 to 1.9 eV a molecule (47% to 57% of the mean size). Their spread doesn't show this error, and how it's shared among the steps is unknown.", "A random 162 steps were searched again on PET-MAD alone, about three times as hard and from another seed. In rev-vdW-DF2 its top was over 0.1 eV lower (about 14% of a typical barrier) in 24, and that much higher in 11. Only 10 of the lower ones were converged saddles that lead to the products, and those were at most 0.5 eV lower.", "As a test of the program alone, VASP made r²SCAN+rVV10 single points on the same structures for 1099 steps of smaller fragments without spin. Its barriers differed from our DFT code's by a mean 0.004 eV (0.6% of their mean size), and by at most 0.03."], "outcome": "The top is a saddle that was converged on DFT's forces, with a negative curvature along its mode. DFT relaxations from its two sides gave the structures before and after it. Those could stop at 0.05 eV/Å, so either may be a shelf and no true minimum.", "top_above_the_reactants_eV": {"rev-vdW-DF2": 0.6, "r²SCAN+rVV10": 0.66, "optB88-vdW": 0.6, "RPBE": 0.3, "range": "0.36 eV, 67% of their mean size (0.06 eV without RPBE)"}, "reaction_energy_eV": {"rev-vdW-DF2": -0.17, "r²SCAN+rVV10": -0.15, "optB88-vdW": -0.18, "RPBE": -0.38, "range": "0.23 eV, 105% of their mean size (0.03 eV without RPBE)", "signs": "agree"}, "rates": {"about": "By transition-state theory, at kT/h over the highest in free energy of the top and the two sides, with no tunnelling, diffusion or count of equivalent paths. Where two fragments meet, a constant is per site, and is to be multiplied by both coverages. The adsorbate's atoms vibrate harmonically on a rigid slab, with imaginary modes and those under 50 cm⁻¹ raised to that, which understates the entropy of what is loosely bound.", "°C": [200, 300, 400], "forward": {"rev-vdW-DF2_zero_point_change_to_the_top_eV": -0.13, "rev-vdW-DF2_prefactor_over_the_top_at_300_°C_per_s": "1.2e+13", "log10_rate_constant_per_s": {"rev-vdW-DF2": [8.0, 9.0, 9.6], "r²SCAN+rVV10": [7.4, 8.4, 9.2], "optB88-vdW": [8.0, 9.0, 9.6], "RPBE": [11.2, 11.6, 11.8], "range": [3.8, 3.2, 2.6], "range_without_RPBE": [0.6, 0.6, 0.4]}}, "backward": {"rev-vdW-DF2_zero_point_change_to_the_top_eV": -0.01, "rev-vdW-DF2_prefactor_over_the_top_at_300_°C_per_s": "5.4e+12", "log10_rate_constant_per_s": {"rev-vdW-DF2": [4.7, 6.1, 7.1], "r²SCAN+rVV10": [4.2, 5.7, 6.8], "optB88-vdW": [4.6, 6.0, 7.0], "RPBE": [5.6, 6.9, 7.8], "range": [1.4, 1.2, 1.0], "range_without_RPBE": [0.5, 0.4, 0.3]}}}, "in_rev-vdW-DF2": {"apart": {"Sc(acac)2*": "Sc to 3 Al and 2 Sc; C to 1 Sc (×2); C to 1 Al and 1 Sc (×2); O to 1 Al and 1 Sc (×2)", "Sc(CH3C(O)CHC(CH2)O)(acac)*": "Sc to 3 Al and 1 Sc; C to 1 Sc (×3); O to 1 Sc; C to 1 Al and 1 Sc; O to 1 Al and 1 Sc", "H*": "H to 2 Al and 1 Sc"}, "along_the_path": {"before": {"eV_against_the_top_on_the_structures_mesh": -0.54, "parting_C11–H13_Å": 1.1, "bonded": "Sc to 3 Al and 1 Sc; O to 1 Sc; C to 1 Al and 1 Sc; O to 1 Al and 1 Sc; C to 1 Sc"}, "top": {"eV_against_the_top_on_the_structures_mesh": 0.0, "parting_C11–H13_Å": 1.52, "bonded": "Sc to 3 Al and 2 Sc; C to 1 Sc (×3); H to 1 Al and 1 Sc; O to 1 Sc; C to 1 Al and 1 Sc; O to 1 Al and 1 Sc"}, "after": {"eV_against_the_top_on_the_structures_mesh": -0.54, "parting_C11–H13_Å": 2.62, "bonded": "Sc to 3 Al and 2 Sc; C to 1 Sc (×3); H to 2 Al and 1 Sc; O to 1 Sc; C to 1 Al and 1 Sc; O to 1 Al and 1 Sc"}}, "at_the_top": {"bonds_to_the_slab_Å": {"Sc1–Al(s)": [2.9, 3.24, 3.33], "Sc1–Sc(s)": [3.64, 3.7], "C10–Sc(s)": [2.51], "C11–Sc(s)": [2.58], "H13–Al(s)": [1.88], "H13–Sc(s)": [2.02], "O15–Sc(s)": [2.18], "C20–Al(s)": [2.26], "C20–Sc(s)": [2.45], "O21–Al(s)": [1.87], "O21–Sc(s)": [2.32], "C22–Sc(s)": [2.48]}, "own_bonds_Å": {"C2–C6": 1.5, "Sc1–O7": 1.98, "C6–O7": 1.32, "C6–C8": 1.38, "C8–C10": 1.43, "C10–C11": 1.42, "Sc1–O15": 2.1, "C10–O15": 1.36, "C16–C20": 1.53, "Sc1–O21": 2.16, "C20–O21": 1.48, "C20–C22": 1.5, "C22–C24": 1.39, "C24–C25": 1.5, "Sc1–O29": 1.98, "C24–O29": 1.32}, "bader_charge_e": -2.0, "bader_charges_e": {"Sc1": 1.89, "C2": 0.03, "C6": 0.66, "O7": -1.2, "C8": -0.05, "C10": 0.47, "C11": -0.13, "O15": -1.22, "C16": 0.02, "C20": -0.15, "O21": -1.36, "C22": -0.21, "C24": 0.64, "C25": 0.02, "O29": -1.2}, "work_function_eV": {"clean": 4.43, "with_it": 3.94}, "d_band_centre_of_the_bonded_atoms_when_clean_eV": 1.96, "largest_move_of_a_slab_atom_Å": 0.75, "wavenumbers_cm-1": "917i 39 41 64 69 95 104 107 122 134 149 154 169 179 191 209 216 250 255 268 290 296 317 326 373 382 414 426 458 464 488 526 528 557 598 636 684 697 730 767 770 865 891 903 940 948 986 996 999 1006 1012 1022 1047 1086 1128 1161 1177 1270 1288 1298 1336 1344 1350 1354 1374 1409 1412 1413 1416 1417 1420 1454 1495 1525 2897 2922 2938 2962 2981 2994 3001 3007 3033 3040 3052 3097 3102", "structure_Å": "Sc1 0.00 0.00 2.37; C2 -3.69 -1.37 4.16; H3 -4.16 -2.33 4.42; H4 -3.67 -0.72 5.05; H5 -4.32 -0.87 3.41; C6 -2.31 -1.54 3.62; O7 -1.68 -0.42 3.32; C8 -1.75 -2.79 3.43; H9 -2.33 -3.66 3.73; C10 -0.43 -3.06 2.95; C11 0.14 -4.35 2.83; H12 -0.42 -5.19 3.25; H13 0.19 -4.96 1.43; H14 1.23 -4.40 2.98; O15 0.36 -2.06 2.46; C16 -1.22 3.71 2.87; H17 -1.03 4.75 3.18; H18 -2.24 3.65 2.47; H19 -1.15 3.06 3.76; C20 -0.16 3.28 1.85; O21 -0.41 1.89 1.41; C22 1.22 3.32 2.42; H23 1.69 4.31 2.49; C24 1.87 2.30 3.09; C25 3.24 2.50 3.66; H26 3.93 1.74 3.25; H27 3.20 2.35 4.75; H28 3.64 3.50 3.44; O29 1.35 1.10 3.31; Sc(s) 1.35 2.56 0.06; Sc(s) 0.35 -3.14 0.56; Al(s) 1.03 -0.38 -0.31; Al(s) -1.86 -1.20 -0.12; Al(s) -1.42 1.51 -0.12; Al(s) -0.21 -6.01 -0.07; Al(s) -0.69 4.56 0.06"}}, "notes": ["Whatever has over nine atoms other than H is in a wider cell than the rest. Each energy is taken against its own cell's clean slab."], "run_times": ["a search for a fragment's poses with the learned potential PET-MAD (141 atoms): 1,762 s on 16 vCPUs (Intel Xeon).", "a search for a step's saddles with the learned potential PET-MAD (141 atoms): 1,627 s on 16 vCPUs (Intel Xeon).", "rev-vdW-DF2 search for a saddle and its ends in our DFT code, with the learned potential PET-MAD choosing the steps (141 atoms): 1,240 s on 16 vCPUs (AMD EPYC).", "rev-vdW-DF2 relaxation of a slab in our DFT code (112 atoms): 53 s on 16 vCPUs (AMD EPYC).", "rev-vdW-DF2 single point on a slab in our DFT code, with a search for lower electronic states, 3 runs (112 to 141 atoms): 47 to 405 s each on 16 vCPUs (AMD EPYC).", "r²SCAN+rVV10 single point on a slab in our DFT code, with a search for lower electronic states, 2 runs (112 to 141 atoms): 144 to 153 s each on 16 vCPUs (AMD EPYC).", "optB88-vdW single point on a slab in our DFT code, with a search for lower electronic states, 2 runs (112 to 141 atoms): 37 to 77 s each on 16 vCPUs (AMD EPYC).", "RPBE single point on a slab in our DFT code, with a search for lower electronic states, 2 runs (112 to 141 atoms): 37 to 40 s each on 16 vCPUs (AMD EPYC).", "searches for saddles and their ends with a learned potential, and not DFT (141 atoms): 27 s on one shared H100.", "rev-vdW-DF2 force constants of an adsorbate by finite differences in our DFT code, 5 runs (141 atoms): 879 to 3,234 s each on 16 vCPUs (AMD EPYC, Intel Xeon)."]}